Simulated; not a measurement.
{"formula": "LaScF6", "space_group": "Fm-3m", "property": "lattice thermal conductivity", "of": {"temperature_K": 300}, "method": {"name": "the phonons' Boltzmann equation with three-phonon, four-phonon and isotope scattering, and wave-like tunnelling between branches, on forces from r²SCAN", "program": "The DFT code, phono3py 4.13 and FourPhonon 1.3, with our own scripts for the force constants", "known_error": "In our tests near 300 K, some in PBEsol, crystals that were too anharmonic for this method or had imaginary modes came out at 0.3 to 4 times the measured value."}, "notes": ["La and Sc are ordered here on sites with like surroundings, over which a real sample may mix them at random. The conductivity is the ordered model's. Scattering by disorder is left out, so the disordered alloy's may be several times lower, above all where it mixes unlike masses.", "Wavevectors q are in the reciprocal axes of the conventional cell.", "The remaining notes are on the crystal's structure and ground state.", "The gap of a halide in r²SCAN is typically 25 to 35% too narrow, by our tests."], "caution": "Some of these results are doubtful; see the notes after them.", "values": {"conductivity_W_per_m_K": null}, "structure": {"cell": {"a": 8.708}, "sites": [["La", "4a", 0, 0, 0], ["Sc", "4b", 0.5, 0.5, 0.5], ["F", "24e", 0.2682, 0, 0]], "relaxed_in": "r²SCAN", "starting_structure": "a calculated one from the Alexandria database"}, "ground_state": {"method": "r²SCAN", "program": "dft", "energy_above_hull_meV_per_atom": 98, "magnetic_order": "none"}, "notes_on_the_results": {"notes": ["The conductivity isn't settled, since at 300 K the calculated widths of its phonons are on average 43.5% of their frequencies, counting none as over 100%, and we trust this perturbation theory only up to 8%. Without four-phonon scattering, whose calculated rates are unsure once they are so high, the mean width would be 18.1%. The fitted force constants give no imaginary phonon.", "The solution itself came to 0.63 W/(m K), as a mean over directions. That and the figures below may be far off, and count as no values. In our tests, crystals that were too anharmonic mostly came out at 0.4 to 0.9 times their measured conductivities, but CuI at 4 times. The force constants were fitted to the forces in 62 randomly displaced supercells, with Born charges found by perturbation theory with r²SCAN.", "The heat capacity is 1.76 MJ/(m³ K). In displacements as large as classical thermal motion's, the cubic forces are 20% of the harmonic ones. The strongest bonds set that figure, which says little of a loosely held atom. Over all the modes, most of which carry little heat, the phonons' widths are on average 43.5% of their frequencies, and would be 18.1% without four-phonon scattering. Four-phonon collisions make 42% of the scattering of those that carry the heat.", "Half of the heat is carried by phonons below 92 cm⁻¹, and nine tenths below 293, in a spectrum that reaches 604 and whose widest gap runs from 327 to 403. Half is carried by free paths of over 0.40 nm, in modes that hold 8.3% of the heat capacity. Half is carried by phonons that are faster than 3.1 km/s, and half by those that live longer than 0.12 ps. These medians follow whichever modes still carry the heat, so more scattering can raise them.", "By frequency, in steps of 50 cm⁻¹ from zero, the shares of the heat are 16, 38, 17, 10, 2, 9 and 4%, with 4% above 350. By branch, counted from the lowest at each wavevector, the first 6 carry 3, 12, 8, 10, 14 and 11%, and the other 18 together 42%.", "These are the 8 modes with the largest shares of the heat on this mesh of 1,331 wavevectors, each with its number of equivalent wavevectors, its frequency, speed and lifetime, and their joint share: branch 4 at q = (9/11, 5/11, 1/11), ×48, 79 cm⁻¹, 5.3 km/s, 0.13 ps, 1.9%; branch 2 at q = (9/11, 1/11, 1/11), ×24, 42 cm⁻¹, 3.5 km/s, 0.58 ps, 1.9%; branch 5 at q = (5/11, 3/11, 1/11), ×48, 80 cm⁻¹, 5.1 km/s, 0.13 ps, 1.8%; branch 2 at q = (9/11, 3/11, 1/11), ×48, 49 cm⁻¹, 4.6 km/s, 0.14 ps, 1.6%; branch 3 at q = (10/11, 2/11, 0), ×24, 63 cm⁻¹, 6.0 km/s, 0.15 ps, 1.4%; branch 2 at q = (7/11, 1/11, 1/11), ×24, 40 cm⁻¹, 3.7 km/s, 0.41 ps, 1.4%; branch 5 at q = (7/11, 3/11, 1/11), ×48, 82 cm⁻¹, 5.1 km/s, 0.10 ps, 1.3%; branch 6 at q = (9/11, 3/11, 1/11), ×48, 85 cm⁻¹, 4.3 km/s, 0.13 ps, 1.2%. The modes nearest Γ also stand for the longer waves that the mesh misses, so their shares, and those of the lowest frequencies, depend on the mesh. The four-phonon rates are sampled at random, so the lifetime and share of a mode that is scattered mostly that way can be far off.", "It would be 72% higher without four-phonon scattering, the same with one isotope of each element, and 1% lower by relaxation times, which treat every collision as resisting the flow. Tunnelling between modes gives 69% of it, or 0.43 W/(m K), which is left out of the shares of the heat above. In grains of 100 nm, whose walls scatter every phonon, it is 0.63 W/(m K), or 100% as much. That includes 0.43 W/(m K) of tunnelling, which was calculated again with the walls' scattering added to the modes' widths. Of the heat in those grains, tunnelling aside, half is carried below 93 cm⁻¹ and nine tenths below 293, and the lowest three branches carry 22%. Tunnelling isn't calculated again for the mean values without four-phonon scattering and with one isotope of each element, but is held at 0.43 W/(m K).", "By the fitted force constants, the lowest optical mode at Γ is 7 cm⁻¹, with 100% of its kinetic energy on F; and the lowest mode of the waves that double the cell, at X, is 12 cm⁻¹, moving the atoms mostly across the wavevector, with 100% of its kinetic energy on F. Under 40 cm⁻¹ the fit can be off by tens of cm⁻¹, and can hide a weak instability. A mode can be low because its atoms are heavy, so these shares needn't show which atom is held most loosely.", "At 300 K its phonons are strongly damped. Heat then also shifts their frequencies, which is left out, and can change the value by a third or more.", "In its harmonic spectrum, by frozen waves, a mode at Γ or on the zone's boundary is too soft, beside the calculation's noise, to be sure of its frequency or that it's real."]}, "run_times": {"this_property": ["Drawing of randomly displaced supercells: 1 s on 4 vCPUs (Intel Xeon).", "r²SCAN single point, 64 runs: from 6 s (24 atoms, 4 k-points) to 43 s (40 atoms, 2×2×2 k-mesh) on 4 vCPUs (Intel Xeon), summing to 17 min.", "r²SCAN single point, 2 runs (40 atoms, 12 k-points): 14 to 18 s each on 16 vCPUs (Intel Xeon).", "r²SCAN DFPT permittivity and Born charges with their ground state (8 atoms, 4×4×4 k-mesh, further k-points of its own for the field's response): 17 s on 4 vCPUs (Intel Xeon).", "phono3py and FourPhonon, phonon Boltzmann transport with three-phonon scattering and randomly sampled four-phonon processes, after a fit of force constants to given forces (8 atoms, 1,331 three-phonon q-points): 49 s on 16 vCPUs (AMD EPYC).", "Together these used 92 vCPU-minutes."]}}